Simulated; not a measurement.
{"material": "NiSbSe", "space_group": "P2_13 (198)", "method": "Plane-wave PAW DFT in our DFT code, on a perfect, fully ordered crystal, which may really be disordered, or stable only at another pressure or temperature. The main method, r²SCAN, relaxed it at 0 K within its space group, and searched its primitive cell for a lower electronic or magnetic state. Its Fermi surface is in r²SCAN, PBEsol, LAK (the meta-GGA of Lebeda, Aschebrock and Kümmel), HSE06 and r²SCAN with spin–orbit coupling, all from that structure and any moments, with no further search. Spin–orbit coupling is left out unless it's named. The interpolated bands were cut into sheets at a row of energies, for a thermal mean at 295 K, and Chambers's formula was summed over the electrons' semiclassical orbits on them, without magnetic breakdown. Except in any section on phonons, the scattering isn't calculated. Every state is assumed to have either the same mean free path λ or the same relaxation time, whose size then cancels from the weak-field Hall coefficient.", "definitions": "The Hall tensor R is that of E = (R B) × J, and is negative for electrons. Its mean is a third of its trace. The Hall density is 1/|eR|, from that mean, and counts the carriers only for a single round pocket. ρλ is the resistivity times an equal path, and its mean is that of the mean conductivity. The Hall mobility is the size of the mean R over the mean resistivity, so in an anisotropic metal it mixes directions. It's left out where the anisotropy is extreme, or puts it above the mobility for every choice of axes. The ballistic conductance is per area of the named plane. x lies along a, y in the plane of a and b, and z at right angles to both.", "tests": "Our tests, as shares of a Hall tensor's largest component (or of 0.5e-10 m³/C, if that is more), for assumed scattering: in the main method, finer meshes and sheets moved about 4,000 metals' tensors at 0 K by a median 0.3%, about one in 100 by over 10%, and the worst by 56%. Our own sum over the triangles stands in for the orbits where the usual sheets failed, where ρλ differs over tenfold between directions, or where the tensors at 0 and 295 K lie very far apart. In PBEsol, VASP with BoltzTraP2 repeated 131 cells of up to 8 atoms within a median 2.5% for equal paths and 5% for equal times, though a tenth were over about 20% off, and the worst 73%. The finer settings moved the mean transverse magnetoresistance at 100 T nm by a median 0.3% of itself and up to 20%, where it's over 0.001%. HSE06's k-mesh is twice as coarse as the others', and neither it nor the phonons' meshes were tested.", "lab_check": "Our Hall coefficients missed their lab check, which was fixed beforehand for equal paths. In 15 nonmagnetic compounds at room temperature, two of them silicides and none an aluminide, the main method's differed from the measured ones by a median 59%, with one sign wrong, and 5 of 14 elements' signs were wrong too. For equal times the compounds' differed by 57%, with no sign wrong. With the phonons' own scattering they differed by 39%, with no sign wrong, in the 14 that gave a value. Most of the measurements are of films or were read off figures, and three doubtful ones were left out. Other studies of three of our worst misses, which we looked for only afterwards, differ from those used by up to tenfold and lie nearer to ours, so these figures may overstate our errors up to twofold.", "series": ["Crystals in P2_13 with 4 Sb, 4 Se and 4 X in the primitive cell: Hall coefficients", "Crystals in P2_13 with 4 Ni, 4 Se and 4 X in the primitive cell: Hall coefficients"], "doubts": ["Some of these results are doubtful; see the notes after them."], "with_the_phonons'_scattering": "Its phonons weren't calculated, so its stability is unchecked too.", "Hall_coefficient_at_295_K_for_assumed_scattering_1e-10_m3_C": {"r²SCAN": {"equal_mean_free_paths": 3.33, "equal_relaxation_times": -5.55}, "PBEsol": {"equal_mean_free_paths": 3.15, "equal_relaxation_times": -4.29}, "LAK": {"equal_mean_free_paths": 3.61, "equal_relaxation_times": -6.23}, "HSE06": {"equal_mean_free_paths": 4.55, "equal_relaxation_times": -5.96}, "r²SCAN with spin–orbit coupling": {"equal_mean_free_paths": 3.17, "equal_relaxation_times": -5.72}}, "its_mean_for_equal_paths": {"sign": "All 5 methods with a value have it positive, though they share that assumption.", "range_across_methods_1e-10_m3_C": 1.4, "as_percent_of_their_mean_size": 39.0, "equal_times_give_the_opposite_sign_in": ["r²SCAN", "PBEsol", "LAK", "HSE06", "r²SCAN with spin–orbit coupling"]}, "by_band_in_r²SCAN_for_equal_paths": {"about": "The bands near the Fermi level, upwards in energy, but for those with next to no part. Two that a screw axis sticks together on a face of the zone count as one.", "bands": [{"percent_of_the_conductivity": 62.6, "part_of_the_mean_Hall_coefficient_1e-10_m3_C": 8.36}, {"percent_of_the_conductivity": 37.4, "part_of_the_mean_Hall_coefficient_1e-10_m3_C": -5.03}]}, "magnetoresistance": {"about": "The rise of the resistivity in a field, in % and to no finer than 0.001, for equal paths. It depends only on the field times the path. A mean is over fields and currents along x, y and z. These values have no lab check.", "transverse_mean": {"r²SCAN": {"100 T nm": 1.1, "1000 T nm": 50.0}, "PBEsol": {"100 T nm": 1.2, "1000 T nm": 50.0}, "LAK": {"100 T nm": 1.1, "1000 T nm": 50.0}, "HSE06": {"100 T nm": 1.2, "1000 T nm": 53.0}, "r²SCAN with spin–orbit coupling": {"100 T nm": 1.8, "1000 T nm": 57.0}}, "longitudinal_mean": {"r²SCAN": {"100 T nm": 0.76, "1000 T nm": 26.0}, "PBEsol": {"100 T nm": 0.78, "1000 T nm": 28.0}, "LAK": {"100 T nm": 0.73, "1000 T nm": 24.0}, "HSE06": {"100 T nm": 0.83, "1000 T nm": 26.0}, "r²SCAN with spin–orbit coupling": {"100 T nm": 0.79, "1000 T nm": 19.0}}}, "Fermi_surface": {"r²SCAN": {"rho_lambda_1e-16_ohm_m2": 22.7, "mean_speed_1e5_m_s": 3.96, "ballistic_conductance_1e15_S_m2": {"(001)": 0.349, "(110)": 0.318, "(111)": 0.324}}, "PBEsol": {"rho_lambda_1e-16_ohm_m2": 21.5, "mean_speed_1e5_m_s": 4.01, "ballistic_conductance_1e15_S_m2": {"(001)": 0.369, "(110)": 0.335, "(111)": 0.341}}, "LAK": {"rho_lambda_1e-16_ohm_m2": 23.7, "mean_speed_1e5_m_s": 3.89, "ballistic_conductance_1e15_S_m2": {"(001)": 0.332, "(110)": 0.305, "(111)": 0.311}}, "HSE06": {"rho_lambda_1e-16_ohm_m2": 24.2, "mean_speed_1e5_m_s": 4.76, "ballistic_conductance_1e15_S_m2": {"(001)": 0.326, "(110)": 0.299, "(111)": 0.306}}, "r²SCAN with spin–orbit coupling": {"rho_lambda_1e-16_ohm_m2": 22.8, "mean_speed_1e5_m_s": 3.91, "ballistic_conductance_1e15_S_m2": {"(001)": 0.346, "(110)": 0.317, "(111)": 0.322}}}, "at_0_K": {"Hall_coefficient_1e-10_m3_C": {"r²SCAN": {"equal_mean_free_paths": 3.38, "equal_relaxation_times": -5.3}}, "largest_change_of_a_component_with_finer_meshes_and_sheets_in_r²SCAN": {"equal_mean_free_paths": {"1e-10_m3_C": 0.015, "percent_of_the_largest_component": 0.5}, "equal_relaxation_times": {"1e-10_m3_C": 0.011, "percent_of_the_largest_component": 0.2}}}, "copper_calculated_likewise": {"Hall_coefficient_at_295_K_1e-10_m3_C": {"with_the_phonons'_scattering": {"r²SCAN": -0.399, "PBEsol": -0.389, "RPBE": -0.477}, "equal_mean_free_paths": {"r²SCAN": -0.357, "PBEsol": -0.358, "LAK": -0.35, "HSE06": -0.375}, "equal_relaxation_times": {"r²SCAN": -0.452, "PBEsol": -0.453, "LAK": -0.444, "HSE06": -0.472}}, "transverse_magnetoresistance_at_100_T_nm_percent": {"r²SCAN": 0.027, "PBEsol": 0.027, "LAK": 0.027, "HSE06": 0.028}}, "structure_in_r²SCAN": {"conventional_cell": {"lengths_A": [6.1013, 6.1013, 6.1013], "angles_deg": [90.0, 90.0, 90.0]}, "primitive_vectors_A": [[6.1013, 0.0, 0.0], [0.0, 6.1013, 0.0], [0.0, 0.0, 6.1013]], "fractional_sites": [["Ni", 0.2577, 0.2577, 0.2577], ["Ni", 0.2423, 0.7423, 0.7577], ["Ni", 0.7423, 0.7577, 0.2423], ["Ni", 0.7577, 0.2423, 0.7423], ["Sb", 0.6209, 0.6209, 0.6209], ["Sb", 0.8791, 0.3791, 0.1209], ["Sb", 0.3791, 0.1209, 0.8791], ["Sb", 0.1209, 0.8791, 0.3791], ["Se", 0.8739, 0.8739, 0.8739], ["Se", 0.6261, 0.1261, 0.3739], ["Se", 0.1261, 0.3739, 0.6261], ["Se", 0.3739, 0.6261, 0.1261]]}, "notes_on_the_results": {"doubts": ["In HSE06 the program warned of a possible lower state, with a gap or unpaired spins, though true metals can get that warning too. None was searched for.", "The mean Hall coefficient's sign depends on the scattering: r²SCAN's for equal paths is the opposite of that for equal times, and so may be wrong.", "In r²SCAN its bands' parts of the mean Hall coefficient for equal paths nearly cancel, so unequal scattering could change even its sign."]}, "run_times": ["r²SCAN relaxation of the crystal, with a search for lower electronic states, in our DFT code (12 atoms): 108 s on 32 vCPUs (AMD EPYC).", "r²SCAN Fermi sheets at 295 K, with their orbits in a magnetic field, in our DFT code (12 atoms): 45 s on 16 vCPUs (AMD EPYC).", "r²SCAN Fermi sheets at 0 K, with their orbits in a magnetic field, in our DFT code, 2 runs (12 atoms): 30 to 75 s each on 16 vCPUs (Intel Xeon).", "PBEsol Fermi sheets at 295 K, with their orbits in a magnetic field, in our DFT code (12 atoms): 39 s on 16 vCPUs (Intel Xeon).", "LAK Fermi sheets at 295 K, with their orbits in a magnetic field, in our DFT code (12 atoms): 35 s on 16 vCPUs (AMD EPYC).", "HSE06 Fermi sheets at 295 K, with their orbits in a magnetic field, in our DFT code (12 atoms): 213 s on 16 vCPUs (Intel Xeon).", "r²SCAN with spin–orbit coupling Fermi sheets at 295 K, with their orbits in a magnetic field, in our DFT code (12 atoms): 551 s on 16 vCPUs (Intel Xeon)."]}